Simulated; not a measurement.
{"formula": "Sr3GeO5", "space_group": "I4cm", "property": "orbital make-up of the electronic states", "method": {"name": "r²SCAN, with Löwdin's projections of the states", "program": "our DFT code", "known_error": "In our tests on 61 crystals, our DFT code and VASP agreed within 0.05 eV on a centre and 1 point on a share nine times in ten, but another choice of orbitals often changes a share by 10 to 60% of itself, and typically moves a centre by 0.1 eV, or by 0.3 for an early metal's d and 0.7 for a metal's p."}, "notes": ["Our DFT code projects the states on free atoms' orbitals, made orthogonal by Löwdin's method, and our own script averages over energy, so counts and shares are approximate.", "A shell's centre is the mean energy of the middle 80% of its filled states, over all its element's atoms, and its marks are the means around their 10% and 90% points. Its count includes its share of the bonds, so a formally empty shell has one too.", "What a shell has below the lowest energy that is counted, as in the 2s bands of N, O and F, is left out, so its count can be short.", "Energies are from the valence-band top, and states are counted down to −12 eV, or −17 for Ge 4s. A shell may have gaps between its marks, so its centre is a mean and needn't be a level. Weight in a distant band can pull a mark far out, and the centre too.", "The shares of the highest filled and the lowest empty state are means over any states that are degenerate with them. Those within 0.3 eV can differ, since a flatter band nearby can outweigh that state.", "The empty d shell of Sr is projected on for the shares, and not for the counts.", "The d shell of Sr is wide enough to take in part of the neighbours' states, so its weight in the filled states can be too high.", "The remaining notes are on the crystal's structure and ground state.", "The gap in r²SCAN is typically 20 to 30% too narrow, by our tests."], "caution": "Some of these results are doubtful; see the notes after them.", "structure": {"cell": {"a": 6.878, "c": 11.27}, "sites": [["Sr", "4a", 0, 0, 0], ["Sr", "8c", 0.1804, 0.6804, 0.2411], ["Ge", "4b", 0.5, 0, 0.4899], ["O", "4a", 0, 0, 0.2303], ["O", "8c", 0.1406, 0.6406, 0.5869], ["O", "8c", 0.1407, 0.6407, 0.8928]], "relaxed_in": "r²SCAN", "starting_structure": "a calculated one from the Materials Project"}, "values": {"filled_shells": {"Ge 4s": {"electrons_per_atom": 0.5, "centre_eV": -7.41, "lower_mark_eV": -8.6, "upper_mark_eV": -7.4}, "Ge 4p": {"electrons_per_atom": 1.0, "centre_eV": -4.69, "lower_mark_eV": -5.0, "upper_mark_eV": -4.2}, "O 2p": {"electrons_per_atom": 5.2, "centre_eV": -2.56, "lower_mark_eV": -5.1, "upper_mark_eV": -0.5}}, "shares_within_0.3_eV_of_the_valence_band_top_percent": {"O 2p": 90, "Sr 4d": 6, "the rest": 4}, "shares_within_0.3_eV_of_the_conduction_band_bottom_percent": {"O 2p": 12, "Ge 4s": 7, "Sr 4d": 7, "the rest": 73}, "shares_of_the_highest_filled_state_percent": {"O 2p": 92, "Sr 4d": 4, "the rest": 4}, "shares_of_the_lowest_empty_state_percent": {"O 2p": 9, "Ge 4s": 7, "Sr 4d": 6, "the rest": 78}}, "ground_state": {"method": "r²SCAN", "program": "our DFT code", "energy_above_hull_meV_per_atom": 24, "magnetic_order": "none"}, "notes_on_the_results": {"notes": ["The rest of the states lies in shells that aren't named, such as most elements' outer s, or in no orbital, as between the atoms. At the conduction-band bottom it is so large that the named shells are a poor description. Most metals' empty p shells aren't projected on, so their neighbours' counts and shares take in part of that weight.", "The remaining notes are on the crystal's structure and ground state.", "Another structure of this formula, one from the Materials Project in space group P4/ncc, lies 18 meV per atom below the crystal."]}, "run_times": {"this_property": ["Our DFT code, r²SCAN single point with density of states, 2 runs (18 atoms, 5×5×5 k-mesh, 10×10×10 k-mesh for the density of states): 31 to 37 s each on 16 vCPUs (AMD EPYC).", "Of these, the runs added for the analysis of the shells (methods run: r²SCAN) used 9.9 vCPU-minutes.", "Of these, the runs added for the analysis of the band edges (methods run: r²SCAN) used 8.3 vCPU-minutes.", "A calculation may also rest on runs that weren't added for it."]}}